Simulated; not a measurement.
{"formula": "CsNbBr6", "space_group": "C2/c", "property": "refractive index and optical absorption", "method": {"name": "r²SCAN+rVV10 by independent particles, moved to HSE06's gap, without excitons, local fields, phonons or spin–orbit coupling", "program": "dft", "known_error": "In our tests on 54 crystals with direct gaps over 1.2 eV, it missed the refractive index measured below the gap by 3% on average, while Abbe numbers were about a quarter too high, and absorption near the edge was often only half the measured."}, "notes": ["The onsets share the error of HSE06's gap. We have no test on such crystals, and in our tests on other compounds of early transition metals HSE06 was usually wider than the measured gap, mostly an edge of absorption, by 0.4 to 1.0 eV.", "The remaining notes are on the crystal's structure and ground state.", "The gap of a halide in r²SCAN+rVV10 is typically 25 to 35% too narrow, by our tests."], "caution": "Some of these results are doubtful; see the notes after them.", "values": {"refractive_index_at_long_wavelengths": 2.27, "electronic_permittivity": 5.15, "refractive_index_at_589_nm": 2.66, "refractive_index_at_589_nm_by_polarisation": {"nearly perpendicular to the ab plane": 2.56, "along b": 2.67, "at 6° from a": 2.73}, "birefringence_at_long_wavelengths": 0.053, "birefringence_at_589_nm": 0.168, "abbe_number": null, "onset_of_direct_absorption_at_1_per_μm_eV": 2.43, "onset_above_band_gap_eV": 0.05, "onset_of_direct_absorption_at_10_per_μm_eV": 2.52, "direct_absorption_at_589_nm_per_μm": 0, "efficiency_of_an_ideal_solar_cell_0.5_μm_thick_by_direct_absorption_percent": 13.8}, "structure": {"cell": {"a": 12.639, "b": 6.553, "c": 12.782, "beta": 101.41}, "sites": [["Cs", "4e", 0, 0.0955, 0.25], ["Nb", "4c", 0.25, 0.25, 0], ["Br", "8f", 0.0762, 0.4002, 0.8956], ["Br", "8f", 0.1486, 0.0655, 0.5365], ["Br", "8f", 0.2136, 0.4148, 0.1684]], "relaxed_in": "r²SCAN+rVV10", "starting_structure": "a calculated one from the Alexandria database"}, "ground_state": {"method": "r²SCAN+rVV10", "program": "dft", "energy_above_hull_meV_per_atom": 0, "magnetic_order": "none"}, "notes_on_the_results": {"notes": ["Every transition is moved up by 0.63 eV, which makes the least direct gap 2.40 eV, as in HSE06. That is also its band gap, to within 0.02 eV.", "The transition across r²SCAN+rVV10's least direct gap, at Γ, is weak: its Kane energy 2|p|²/m is 0.23 eV, as a mean over polarisations. That is summed over the 2 transitions within about 0.03 eV of the lowest. The first transition at that point whose mean Kane energy is 1 eV or more lies 0.09 eV higher.", "The polarisations' onsets lie close together: their spread, from where one reaches 1 per μm to where all do, is 0.08 eV.", "Up to 9 eV, the mean ε₂, smoothed by 0.1 eV, has peaks of 8.2 at 2.9 eV, 4.3 at 5.7 eV and 4.2 at 7.1 eV.", "The mean index rises by 0.7989 from 656 to 486 nm, for an Abbe number of 2.1, which doesn't count, since the crystal absorbs at or near those wavelengths.", "Sunlight (AM1.5G) offers 7.7 mA/cm² above the band gap of 2.38 eV, of which a film 500 nm thick on a mirror, with no reflection at its front, absorbs 7.2. With only the radiative loss of a perfect absorber with that gap, a film's efficiency would be 13.8%.", "Spin–orbit coupling, which is left out, narrows the least direct gap by 0.18 eV, and may move the onsets by as much."]}, "run_times": {"this_property": ["HSE06 single point with band energies (16 atoms, 24 k-points, bands at 4 k-points): 25 s on 32 vCPUs (Intel Xeon).", "r²SCAN+rVV10 single point with independent-particle optics (16 atoms, 48 k-points, 24-point k-mesh for the optics, 164 bands, k·p interpolation between the k-points): 46 s on 16 vCPUs (Intel Xeon).", "r²SCAN+rVV10 single point with independent-particle optics (16 atoms, 48 k-points, 1 k-point for the optics, 42 empty bands): 20 s on 16 vCPUs (Intel Xeon).", "Together these used 31 vCPU-minutes."]}}